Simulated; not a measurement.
{"formula": "Ag2SnTeSe2", "space_group": "Cmc2_1", "property": "surface energy and band edges", "of": {"face": "(0 0 1)", "terminations": ["Te, with 2 Se at 0.12 Å beneath it as cut", "2 Ag, with Sn at 0.34 Å beneath it as cut"]}, "method": {"name": "r²SCAN+rVV10 on a slab", "program": "dft"}, "notes": ["The cut breaks 4.1 Ag–Se (2.62 Å) and 2.1 Sn–Te (2.84 Å) bonds per nm², for the two new faces together.", "The slab's two sides differ, so its energy and stress are their means, and any pair of numbers is in the order of the terminations.", "The slab is bare and stoichiometric. A learned potential (PET-OMat) chose its cut.", "The values leave out spin–orbit coupling.", "The remaining notes are on the crystal's structure and ground state.", "The ground state's two gaps alone don't show whether spin–orbit coupling has inverted the bands.", "r²SCAN+rVV10 puts Cu's and Ag's filled d levels too high, so such a compound's gap is typically 0.6 to 1.1 eV too narrow, and can close."], "caution": "Some of these results are doubtful; see the notes after them.", "values": {"mean_surface_energy_J_per_m2": null, "ionisation_energy_eV": null, "electron_affinity_eV": null}, "structure": {"cell": {"a": 12.781, "b": 7.557, "c": 7.246}, "sites": [["Ag", "8b", 0.1724, 0.1549, 0], ["Sn", "4a", 0, 0.3161, 0.4534], ["Te", "4a", 0, 0.3271, 0.8446], ["Se", "8b", 0.1682, 0.1672, 0.3611]], "relaxed_in": "r²SCAN+rVV10", "starting_structure": "a calculated one from the Alexandria database", "slab": {"atoms": 36, "thickness_A": 21.7, "surface_cell": {"a": 7.42, "b": 7.42, "gamma": 118.8}}}, "ground_state": {"method": "r²SCAN+rVV10", "program": "dft", "energy_above_hull_meV_per_atom": 61, "magnetic_order": "none"}, "notes_on_the_results": {"notes": ["As cut, the slab seems to have an electric field inside, from a polar cut or from charge that passes between its sides, and it wasn't relaxed. Another termination of this face needn't have one. Such a field tilts a slab's levels, and makes its energy depend on its thickness. So its figures are unreliable, and none is given as a value."], "on_the_method": {"known_error": "None applies, since it gives no value."}}, "run_times": {"this_property": ["The learned potential PET-OMat, first guess at the structure, which DFT may not use (12 atoms): 7 s on 4 vCPUs (AMD EPYC).", "The learned potential PET-OMat, screening and relaxations of candidate slabs, 4 runs (at most 128 atoms): from 62 s (1 face) to 3.9 min (12 faces) on 16 vCPUs, summing to 7.4 min.", "r²SCAN+rVV10 relaxation in a fixed cell, 6 runs (12 k-points, cell with vacuum): from 36 s (24 atoms, 7 steps) to 71 s (36 atoms, 8 steps) on 16 vCPUs (AMD EPYC), summing to 5.0 min.", "r²SCAN+rVV10 single point, 12 runs: from 14 s (24 atoms, 9 k-points, cell with vacuum) to 2.3 min (36 atoms, 64 k-points, cell with vacuum) on 16 vCPUs (AMD EPYC), summing to 8.4 min.", "r²SCAN+rVV10 single point, 3 runs: from 27 s (24 atoms, 9 k-points, cell with vacuum) to 42 s (12 atoms, 80 k-points) on 4 vCPUs, summing to 1.7 min.", "r²SCAN+rVV10 single point, 4 runs: from 37 s (12 atoms, 96 k-points) to 1.8 min (36 atoms, 12 k-points, cell with vacuum) on 4 vCPUs (Intel Xeon), summing to 4.1 min.", "r²SCAN+rVV10 single point with band energies, 3 runs (36 atoms, 16 k-points, bands at 16 k-points, cell with vacuum): 56 to 70 s each on 16 vCPUs (AMD EPYC), summing to 3.0 min.", "r²SCAN+rVV10 single point with band energies, 2 runs (12 atoms, bands at 1 k-point): 40 s (60 k-points) and 40 s (64 k-points) on 4 vCPUs (Intel Xeon).", "HSE06 single point with band energies, 2 runs (12 atoms, 60 k-points): 60 s (bands at 2 k-points) and 98 s (bands at 5 k-points) on 16 vCPUs (AMD EPYC).", "HSE06 single point (12 atoms, 60 k-points): 1.8 min on 16 vCPUs (AMD EPYC).", "HSE06 single point, 3 runs (24 atoms, 9 k-points, cell with vacuum): 96 to 98 s each on 16 vCPUs (AMD EPYC), summing to 4.9 min.", "r²SCAN+rVV10 relaxation in a fixed cell (36 atoms, 8 k-points, cell with vacuum, 7 steps): 4.0 min on 4 vCPUs (Intel Xeon 6975P-C).", "Together these used 9.6 vCPU-hours.", "These runs were for 6 cuts of its faces together."]}}